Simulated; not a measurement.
{"formula": "AcCo2PaO6", "space_group": "R-3", "property": "relaxed structure and formation energy", "method": {"name": "r²SCAN+U (U = 2.3 eV on Co)", "program": "dft", "known_error": "On oxides and halides with a U in our tests, it missed measured formation enthalpies by 0.03 eV per atom and volumes by 1% on average."}, "notes": ["A learned potential took the relaxation's first steps, and DFT finished it. No distortion of lower symmetry was looked for, except any that an order of spins or orbitals brings, so the crystal may be unstable against one.", "The values with spin–orbit coupling rest on a further run, with no atom moved and the spins started along c. All the others leave it out. With Pa to Cm we haven't tested the coupling's effect on the formation energy against measurement, and it can differ much between functionals and between programs.", "The hull is built from a list of measured and predicted phases of these elements, in the same method. Most of those were relaxed by a learned potential and then loosely by DFT, which in a few left the potential's cell as it was.", "The energies of the metals with a U, and of O₂, F₂ and Cl₂, each have a shift that is fitted to measured formation enthalpies.", "Our list of phases has no other structure of this formula, so none was compared.", "Few compounds of Pa have been made, so a missing competing phase is likelier than usual.", "Actinium and protactinium have no stable isotopes, so this crystal is radioactive.", "In our tests on oxides, the gap in r²SCAN with a U missed measured ones by 0.5 eV on average, and was about as often too wide as too narrow.", "With spin–orbit coupling a gap in r²SCAN+U is usually too narrow, so it needn't be nearer the real one than the gap without.", "r²SCAN+U can choose the wrong magnetic order, or give one to a crystal that really has none."], "caution": "Some of these results are doubtful; see the notes after them.", "structure": {"cell": {"a": 5.501, "c": 17.72}, "sites": [["Co", "6c", 0, 0, 0.1842], ["Ac", "3a", 0, 0, 0], ["Pa", "3b", 0, 0, 0.5], ["O", "18f", 0.0007, 0.3192, 0.1026]], "relaxed_in": "r²SCAN+U (U = 2.3 eV on Co)", "before_relaxation": {"source": "a calculated one from the Alexandria database", "space_group": "R-3", "cell": {"a": 5.526, "c": 17.757}, "sites": [["Co", "6c", 0, 0, 0.1843], ["Ac", "3a", 0, 0, 0], ["Pa", "3b", 0, 0, 0.5], ["O", "18f", 0.0014, 0.32, 0.102]]}}, "values": {"formation_energy_eV_per_atom": -2.784, "energy_above_hull_meV_per_atom": 134, "band_gap_eV": 2.82, "gap_is_direct": false, "least_direct_gap_eV": 2.95, "density_g_per_cm3": 7.21, "volume_Å3_per_atom": 15.48, "magnetic_order": "ferromagnetic", "kind_of_order_is_decided_in_this_method": false, "net_moment_μB_per_formula_unit": 6.0, "formation_energy_with_spin_orbit_eV_per_atom": -2.793, "band_gap_with_spin_orbit_eV": 2.7, "dimensions_of_bonding": 3, "is_polar": false, "nearest_neighbours_Å": {"Co–O": 2.05, "Pa–O": 2.19, "Ac–O": 2.53}, "neighbours": {"Co": "6 O (3 at 2.05 and 3 at 2.27 Å) [CoO₆ octahedron, uneven bonds, angles 83 to 105°]", "Ac": "6 O at 2.53 Å", "Pa": "6 O at 2.19 Å [PaO₆ octahedron, angles 84 to 96°]", "O": "2 Co at 2.05 and 2.27 Å, 1 Pa at 2.19 Å and 1 Ac at 2.53 Å"}, "shortest_distances_of_other_pairs_Å": {"Co–Pa": 3.19, "Co–Co": 3.24, "Co–Ac": 3.26}, "lowest_mixture_of_other_formulas": [{"formula": "AcPaO4", "space_group": "R-3m", "share_of_atoms": 0.6, "formation_energy_eV_per_atom": -4.041, "structure_is_from": "Alexandria"}, {"formula": "CoO", "space_group": "P6_3mc", "share_of_atoms": 0.4, "formation_energy_eV_per_atom": -1.233, "structure_is_from": "the Materials Project"}], "energy_above_that_mixture_meV_per_atom": 134}, "notes_on_the_results": {"notes": ["Another state ties with parallel spins, which are shown by convention.", "Through its 6 O, Co shares a face with 1 Ac, edges with 3 Co and 3 Pa, and corners with 3 Ac. Through its 6 O, Ac shares faces with 2 Co, and corners with 6 Co and 6 Pa. Through its 6 O, Pa shares edges with 6 Co, and corners with 6 Ac.", "The formation energy is relative to Co's fitted energy, fcc Ac, tetragonal Pa and O₂'s fitted energy.", "The CoO in the mixture lies 4 meV per atom below its usual form, which is in space group Fm-3m (COD 1533087).", "The magnetic order is undecided, since the lowest states are too close to rank with confidence.", "The gap depends on the order: in r²SCAN+U and on the same k-points, another state, with opposed spins and no net moment, has a gap that is 0.13 eV wider.", "Occupations of the d shells' natural orbitals, out of 1 for each spin, with U = 2.3 eV on Co: Co, majority 1.00 × 2, 0.99 × 3 and minority 0.99 × 2, 0.13 × 2, 0.05.", "The electrons with a U may settle in several states, and this is the lowest that a search found in this cell.", "The band gap is indirect, from Γ to the zone-boundary point k = (0, 0, 1.5). Both edges of the gap belong to the minority spin. The least direct gap within one spin lies at Γ. Here k is in the reciprocal axes of the conventional cell."]}, "run_times": {"relaxation_and_ground_state": ["The learned potential PET-OMat, first guess at the structure, which DFT may not use (10 atoms): 12 s on 4 vCPUs (Intel Xeon).", "r²SCAN+U single point, 11 runs: from 12 s (10 atoms, 50 k-points, light settings) to 62 s (10 atoms, 245 k-points, spin-polarised) on 4 vCPUs (Intel Xeon), summing to 5.9 min.", "r²SCAN+U single point, 7 runs (spin-polarised): from 14 s (20 atoms, 32 k-points, light settings) to 52 s (10 atoms, 392 k-points) on 16 vCPUs (Intel Xeon), summing to 3.8 min.", "r²SCAN+U search for the lowest filling of the orbitals, 2 runs (10 atoms, spin-polarised, light settings): 11 s (16 k-points) and 43 s (25 k-points) on 4 vCPUs (Intel Xeon).", "r²SCAN+U relaxation (10 atoms, 81 k-points, spin-polarised, 8 steps): 66 s on 16 vCPUs (Intel Xeon).", "r²SCAN+U single point with band energies, 3 runs (10 atoms, 392 k-points, spin-polarised): from 22 s (bands at 26 k-points) to 31 s (bands at 89 k-points) on 16 vCPUs (Intel Xeon), summing to 83 s.", "r²SCAN+U single point with band energies (10 atoms, 50 k-points, bands at 12 k-points, spin-polarised): 30 s on 4 vCPUs (Intel Xeon).", "r²SCAN+U+SOC single point with band energies, 2 runs (10 atoms, 50 k-points): 27 s (bands at 12 k-points) and 55 s (with a search for the band edges over many further k-points) on 16 vCPUs (Intel Xeon).", "Together these used 2.5 vCPU-hours."]}}